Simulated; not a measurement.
{"formula": "Rb4U3PuTe8", "space_group": "R-3m", "property": "electric field gradients and quadrupole couplings", "method": {"name": "r²SCAN+rVV10", "program": "dft", "known_error": "In our tests on 74 crystals, none a known magnet or with a U, 83 quadrupole couplings lay typically 10% from the measured ones, but small ones can be far off, and in four salts with nearly degenerate d orbitals Fe's Mössbauer splittings were mostly 1.6 to 3 times too large."}, "notes": ["The gradients are for atoms at rest. Vzz is the tensor's principal value of largest size. A coupling is the size of eQVzz/h, for the isotope's tabulated quadrupole moment Q (Stone, IAEA, INDC(NDS)-0833, 2021). A site's number counts its element's sites in the structure's order.", "Spin–orbit coupling is left out, which can move the gradients at and beside U, Pu and Te. In our tests it moved some heavy elements' by next to nothing, and Bi's in Bi₂Se₃ by over half.", "The remaining notes are on the crystal's structure and ground state.", "A partly filled 5f shell has several states in r²SCAN, and a calculation can end in one that is up to 0.1 eV per atom above the lowest, with another gap and another ranking of the magnetic orders. In our tests, r²SCAN's volumes for metals with moments on uranium, plutonium or americium ran from 6% too small to 15% too large.", "The ground state's moments on uranium and plutonium are the spins alone, without the orbital moments that spin–orbit coupling brings. The real moments on uranium and plutonium, and their order, may be quite different, and in many such metals they vanish.", "r²SCAN+rVV10 can give a metal moments that are too large, or that the real one lacks, and can choose the wrong order."], "caution": "Some of these results are doubtful; see the notes after them.", "structure": {"cell": {"a": 9.221, "c": 25.284}, "sites": [["Rb", "3a", 0, 0, 0], ["Rb", "9e", 0.5, 0, 0], ["U", "9d", 0.5, 0, 0.5], ["Pu", "3b", 0, 0, 0.5], ["Te", "6c", 0, 0, 0.2359], ["Te", "18h", 0.1664, 0.8336, 0.0979]], "relaxed_in": "r²SCAN+rVV10", "starting_structure": "a calculated one from the Alexandria database"}, "values": {"sites": {"Rb1": {"Vzz_1e21_V_per_m2": -2.98, "asymmetry": 0.11, "Vzz_axis": "along c", "isotope": "87Rb", "quadrupole_coupling_size_MHz": 9.63, "highest_NQR_line_MHz": 4.82}, "Rb2": {"Vzz_1e21_V_per_m2": -2.93, "asymmetry": 0.05, "Vzz_axis": "along c", "isotope": "87Rb", "quadrupole_coupling_size_MHz": 9.46, "highest_NQR_line_MHz": 4.73}, "U": {"Vzz_1e21_V_per_m2": null}, "Pu": {"Vzz_1e21_V_per_m2": null}, "Te1": {"Vzz_1e21_V_per_m2": 0.96, "asymmetry": 0.82}, "Te2": {"Vzz_1e21_V_per_m2": 1.23, "asymmetry": 0.93}}}, "ground_state": {"method": "r²SCAN+rVV10", "program": "dft", "energy_above_hull_meV_per_atom": 0, "magnetic_order": "ferromagnetic"}, "notes_on_the_results": {"notes": ["In 10²¹ V/m², Vzz comes out as +4.19 (asymmetry 0.31) at U and −6.45 (asymmetry 0.44) at Pu. That isn't given as a value, since the f shell may be partly filled, and this calculation can't be relied on for which of its orbitals are filled.", "At Te1 and Te2, a coarser mesh of k-points may change the gradient by up to a quarter, or by 0.04 × 10²¹ V/m² where it is small.", "The gradients are those of the magnetic state, whose order, uneven filling of the orbitals or slight distortion can give a site a gradient or an asymmetry that the structure's symmetry forbids. Where it makes a site's atoms differ, the largest is given. Vzz runs from +2.22 to +4.19 at U and from +1.10 to +1.23 at Te2. An NQR line leaves out the hyperfine field of that order, which would split it.", "Where the asymmetry is near 1, Vzz's sign and axis say little.", "The remaining notes are on the crystal's structure and ground state.", "DFT can miss strong correlation in the 5f bands of uranium and plutonium, so the real states at the Fermi level may be quite different.", "Spin–orbit coupling takes the ground state's density of states at the Fermi level from 0.22 to 0.26 per eV per atom."]}, "run_times": {"this_property": ["r²SCAN+rVV10 single point with electric field gradients, 2 runs (16 atoms, spin-polarised): 16 min (144 k-points) and 32 min (336 k-points) on 32 vCPUs (Intel Xeon)."]}}